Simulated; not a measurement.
{"formula": "FeNiP4", "space_group": "P2/m", "property": "magnetocrystalline anisotropy and orbital moments", "method": {"name": "r²SCAN with spin–orbit coupling, in the projected form, by second variation, summed by tetrahedra", "program": "dft", "known_error": "On 20 ferromagnetic metals in our tests, given their measured structures and orders, it had the measured easy direction for 16 and the anisotropy constant within a factor of two for 10, but another order can reverse its sign. r²SCAN has no unique form for spins that can tilt. On 60 random magnets with small cells, in the DFT code but with smearing, older PAW data and coarser k-meshes, the spin–orbit part in its multicollinear form, which we trust less, differed from the projected form's by a median of 21%, and had the other sign for 6. In the projected form, second variation came within 10% of self-consistent runs for 56 of the 58 of those that had both."}, "notes": ["The anisotropy is for 0 K, and includes the dipolar energy. We haven't tested the orbital moments against measurements.", "The remaining notes are on the crystal's structure and ground state.", "r²SCAN puts the magnetic metals Cr, Fe and Co too low in energy beside many of their compounds, so one that has been made can seem unstable, most of all where that element is among its competing phases.", "r²SCAN can give a metal moments that are too large, or that the real one lacks, and can choose the wrong order."], "caution": "The crystal's structure or ground state is in some doubt; see the notes after the results.", "structure": {"cell": {"a": 4.757, "b": 3.006, "c": 5.565, "beta": 90.17}, "sites": [["Fe", "1a", 0, 0, 0], ["Ni", "1h", 0.5, 0.5, 0.5], ["P", "2m", 0.175, 0, 0.3687], ["P", "2n", 0.3187, 0.5, 0.876]], "relaxed_in": "r²SCAN", "starting_structure": "a calculated one from the Open Quantum Materials Database"}, "values": {"anisotropy_constant_MJ_per_m3": 0.027, "anisotropy_energy_meV_per_magnetic_atom": 0.013, "easy_axis": "[−0.09 0 1]", "hard_axis": "[1 0 0.07]", "direction_is_clear_of_the_k_point_error": true, "orbital_moments_μB": {"spins along [−0.09 0 1]": {"Fe": 0.009}, "spins along b": {"Fe": 0.007}}}, "ground_state": {"method": "r²SCAN", "program": "dft", "energy_above_hull_meV_per_atom": 15, "magnetic_order": "antiferromagnetic", "kind_of_order_is_decided_in_this_method": false}, "notes_on_the_results": {"notes": ["In the calculated order, spins are parallel out to 4.76 Å, and opposed in all of the Fe–Fe pairs at 5.56 Å and in none at 5.63 Å. The real crystal's pattern can be another.", "Spin–orbit coupling is added to the collinear state by second variation. In r²SCAN the spin moments within atomic spheres are Fe ±0.79 μB.", "The easiest direction is [−0.09 0 1]. Spins along b cost 0.0135 meV per magnetic atom more, and along [1 0 0.07], the hardest, 0.0309. The barrier between the first two is K = 0.0271 MJ/m³, to within about 0.0006 from the k-points and how they are summed.", "In meV per magnetic atom, the energy along b less that along [−0.09 0 1] is made of +0.0199 from spin–orbit coupling in second variation with smearing, +0.0000 from removing the smearing and −0.0065 from the dipolar fields between the atoms (without a sample's shape). Half the change in each element's spin–orbit energy is Fe +0.0193, Ni +0.0011, P −0.0006. That splits what two elements cause together equally between them, and would add up to the first part if second order were exact.", "Orbital moments are means over a site's atoms, projected on orthogonalised (Löwdin) atomic orbitals, in second variation, and positive where parallel to the atom's spin.", "The dipolar part is summed over the spin density of the run without spin–orbit coupling. It leaves out each atom's field on itself, taking an atom to be all the points that lie nearest to it. With touching spheres as the atoms, it would be −0.0070 meV per magnetic atom, in place of −0.0065.", "In its projected form, r²SCAN sees the spin density only along the direction that is being tested, so a tilt of the spins away from that direction has no exchange field.", "The finest k-mesh has 1,920 points. The directions' energies are summed on it by tetrahedra, which have no smearing but converge more slowly with the k-mesh. The density, the spin and orbital moments and the elements' shares have a Gaussian smearing of 0.1 eV. The PAW data and the cutoff, of 561 eV, are the defaults of the DFT code.", "The remaining notes are on the crystal's structure and ground state.", "The magnetic order is undecided, since the lowest states are too close to rank with confidence."]}, "run_times": {"this_property": ["r²SCAN single point (12 atoms, 240 k-points, spin-polarised): 29 s on 4 vCPUs (Intel Xeon).", "NumPy and SciPy, dipolar sum over the spin density: 5 s on 4 vCPUs (Intel Xeon).", "r²SCAN single point with force-theorem magnetic anisotropy, continued from the converged state (12 atoms, 240 k-points, 1,920-point k-mesh for the non-self-consistent bands, spin-polarised): 4.4 min on 4 vCPUs (Intel Xeon).", "Together these used 20 vCPU-minutes."]}}